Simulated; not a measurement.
{"material": "In(101) on CoSi(110) (FeSi structure)", "family": "metal films on silicides and a germanide", "design": {"metal": "In(101)", "substrate": "CoSi(110)"}, "interface": "In(101) on CoSi(110) (FeSi structure)", "metal_structure": "body-centred tetragonal", "model": "A clean film on a clean face, at 0 K. It is strained to a common cell with at least six of its atoms to a layer, and never to a smaller one or a multiple of that, even where the two lattices match, so it usually meets the face at many different sites. The work of adhesion is the work to part them, or twice the metal's surface energy if that is less. The contact angle follows from it by the Young–Dupré equation.", "method": "r²SCAN+rVV10 with PAW at 450 eV, in the DFT code. The learned potential PET-MAD searched for the face's reconstruction and the film's placing, and DFT relaxed the lowest that it found, with the ceramic's lower half held and the film's outer layers rigid. There is no dipole correction. Each material's crystal and surface energy, and an insulator's band edges, were calculated once beforehand, and aren't among this design's timed runs.", "check_against_measurements": {"summary": "No measurement of wetting was found for these crystals, so the values are unchecked. On insulating oxides and halides, the same method's changes were 0.73 J/m² off, against 0.84 for predicting none.", "properties": {}}, "caution": "Some of these results are doubtful; see the notes after them.", "work_of_adhesion_J_per_m2": 1.03, "work_to_part_J_per_m2": 1.59, "work_to_part_before_sides_relax_J_per_m2": 1.91, "work_to_part_by_PET_MAD_J_per_m2": 1.26, "given_back_as_sides_relax_J_per_m2": {"film": 0.26, "ceramic": 0.06}, "contact_angle_degrees": 0, "metal_surface_energy_J_per_m2": 0.52, "ceramic_surface_energy_mean_of_both_faces_J_per_m2": 2.45, "first_layer_above_highest_ceramic_atom_angstrom": 1.72, "first_layer_to_nearest_ceramic_atom": {"In–Si": {"least_angstrom": 2.73, "mean_angstrom": 2.87, "film_atoms": 11, "film_atoms_near_the_least": 10, "near_means_within_angstrom": 0.35}, "In–Co": {"least_angstrom": 2.57, "mean_angstrom": 2.97, "film_atoms": 11, "film_atoms_near_the_least": 8, "near_means_within_angstrom": 0.35}}, "in_the_top_angstrom_of_a_cell_of_the_bare_face": "2 Si and 1 Co", "area_angstrom2": 108.3, "film_principal_strains": [0.0348, 0.0017], "angle_as_laid_between_film_shortest_in_plane_bond_and_face_shortest_repeat_degrees": 43.3, "k_mesh": [3, 2, 1], "crystals": ["CoSi is indexed in P213, with a = 4.376 Å, as DFT relaxed it. It started from the Crystallography Open Database's entry 1010036, which PET-MAD relaxed first."], "structure_relaxed_by_PET_MAD": {"cell_angstrom": [[0.0, 8.751, 0.0], [-12.376, 0.0, 0.0], [0.0, 0.0, 29.757]], "elements": ["Si", "Si", "Si", "Si", "Co", "Co", "Co", "Co", "Si", "Si", "Si", "Si", "Co", "Co", "Co", "Co", "Co", "Co", "Co", "Co", "Co", "Co", "Co", "Co", "Si", "Si", "Si", "Si", "Si", "Si", "Si", "Si", "Si", "Si", "Si", "Si", "Co", "Co", "Co", "Co", "Si", "Si", "Si", "Si", "Co", "Co", "Co", "Co", "Co", "Co", "Co", "Co", "Co", "Co", "Co", "Co", "Si", "Si", "Si", "Si", "Si", "Si", "Si", "Si", "Si", "Si", "Si", "Si", "Co", "Co", "Co", "Co", "Si", "Si", "Si", "Si", "Co", "Co", "Co", "Co", "Co", "Co", "Co", "Co", "Co", "Co", "Co", "Co", "Si", "Si", "Si", "Si", "Si", "Si", "Si", "Si", "In", "In", "In", "In", "In", "In", "In", "In", "In", "In", "In", "In", "In", "In", "In", "In", "In", "In", "In", "In", "In", "In", "In", "In", "In", "In", "In", "In", "In", "In", "In", "In", "In", "In", "In", "In", "In", "In", "In", "In", "In", "In", "In", "In"], "positions_angstrom": [[-2.959, 2.656, 5.5], [-9.147, 2.656, 5.5], [-2.959, 7.032, 5.5], [-9.147, 7.032, 5.5], [-2.418, 0.489, 6.094], [-8.607, 0.489, 6.094], [-2.418, 4.865, 6.094], [-8.607, 4.865, 6.094], [-0.535, 1.741, 6.042], [-6.723, 1.741, 6.042], [-0.535, 6.117, 6.042], [-6.723, 6.117, 6.042], [-0.067, 3.885, 6.728], [-6.255, 3.885, 6.728], [-0.067, 8.261, 6.728], [-6.255, 8.261, 6.728], [-4.607, 1.748, 6.892], [-10.795, 1.748, 6.892], [-4.607, 6.123, 6.892], [-10.795, 6.123, 6.892], [-2.205, 2.664, 7.656], [-8.393, 2.664, 7.656], [-2.205, 7.04, 7.656], [-8.393, 7.04, 7.656], [-4.101, 3.984, 7.426], [-10.289, 3.984, 7.426], [-4.101, 8.36, 7.426], [-10.289, 8.36, 7.426], [-1.541, 0.422, 8.167], [-7.729, 0.422, 8.167], [-1.541, 4.798, 8.167], [-7.729, 4.798, 8.167], [-12.348, 2.6, 8.536], [-6.16, 2.6, 8.536], [-12.348, 6.976, 8.536], [-6.16, 6.976, 8.536], [-5.522, 0.472, 9.136], [-11.71, 0.472, 9.136], [-5.522, 4.848, 9.136], [-11.71, 4.848, 9.136], [-3.682, 1.784, 9.112], [-9.87, 1.784, 9.112], [-3.682, 6.16, 9.112], [-9.87, 6.16, 9.112], [-3.094, 3.92, 9.768], [-9.282, 3.92, 9.768], [-3.094, 8.296, 9.768], [-9.282, 8.296, 9.768], [-1.536, 1.729, 10.035], [-7.725, 1.727, 10.034], [-1.539, 6.108, 10.036], [-7.722, 6.108, 10.029], [-5.302, 2.661, 10.663], [-11.487, 2.654, 10.668], [-5.299, 7.037, 10.674], [-11.491, 7.034, 10.664], [-0.959, 3.972, 10.674], [-7.148, 3.967, 10.663], [-0.966, 8.346, 10.684], [-7.151, 8.347, 10.681], [-4.659, 0.407, 11.263], [-10.854, 0.42, 11.244], [-4.648, 4.797, 11.26], [-10.849, 4.792, 11.245], [-3.096, 2.6, 11.617], [-9.277, 2.6, 11.627], [-3.094, 6.989, 11.654], [-9.279, 6.967, 11.605], [-2.443, 0.466, 12.192], [-8.624, 0.471, 12.191], [-2.422, 4.859, 12.178], [-8.614, 4.84, 12.169], [-0.546, 1.795, 12.326], [-6.738, 1.779, 12.293], [-0.543, 6.175, 12.338], [-6.731, 6.165, 12.279], [-0.004, 3.934, 12.881], [-6.19, 3.925, 12.878], [-0.028, 8.316, 12.889], [-6.227, 8.306, 12.921], [-4.608, 1.709, 13.077], [-10.782, 1.7, 13.087], [-4.608, 6.092, 13.12], [-10.774, 6.085, 13.069], [-2.208, 2.69, 13.706], [-8.38, 2.687, 13.753], [-2.213, 7.052, 13.803], [-8.41, 7.03, 13.729], [-4.058, 3.952, 13.707], [-10.275, 3.931, 13.692], [-4.092, 8.352, 13.796], [-10.267, 8.309, 13.64], [-1.622, 0.488, 14.301], [-7.874, 0.469, 14.348], [-1.537, 4.818, 14.289], [-7.75, 4.842, 14.263], [-9.024, 12.034, 16.315], [-6.012, 11.267, 15.252], [-2.494, 11.213, 16.254], [-11.421, 9.845, 15.726], [-8.383, 8.776, 17.121], [-4.502, 8.965, 16.755], [-0.7, 7.194, 16.067], [-10.039, 6.392, 15.769], [-6.35, 15.724, 15.382], [-3.686, 14.632, 15.81], [0.304, 12.854, 16.194], [-6.16, 12.918, 17.725], [-3.3, 12.166, 18.962], [0.006, 11.545, 18.961], [-9.021, 11.088, 19.098], [-5.908, 10.103, 19.095], [-1.958, 8.98, 18.755], [-11.09, 8.572, 18.8], [-6.961, 6.81, 18.908], [-3.899, 6.449, 18.807], [-0.746, 14.633, 18.891], [-9.859, 14.258, 18.765], [-8.315, 14.615, 21.558], [-4.939, 13.82, 21.558], [-1.564, 13.024, 21.558], [-10.565, 12.229, 21.558], [-7.19, 11.433, 21.558], [-3.814, 10.638, 21.558], [-0.439, 9.842, 21.558], [-9.44, 9.046, 21.558], [-6.064, 8.251, 21.558], [-2.689, 7.455, 21.558], [-11.69, 15.411, 21.558], [-8.544, 12.63, 24.257], [-5.169, 11.835, 24.257], [-1.793, 11.039, 24.257], [-10.794, 10.244, 24.257], [-7.419, 9.448, 24.257], [-4.044, 8.652, 24.257], [-0.668, 7.857, 24.257], [-9.669, 7.061, 24.257], [-6.294, 15.017, 24.257], [-2.918, 14.221, 24.257], [-11.919, 13.426, 24.257]]}, "structure_relaxed_by_DFT": {"cell_angstrom": [[0.0, 8.751, 0.0], [-12.376, 0.0, 0.0], [0.0, 0.0, 29.757]], "elements": ["Si", "Si", "Si", "Si", "Co", "Co", "Co", "Co", "Si", "Si", "Si", "Si", "Co", "Co", "Co", "Co", "Co", "Co", "Co", "Co", "Co", "Co", "Co", "Co", "Si", "Si", "Si", "Si", "Si", "Si", "Si", "Si", "Si", "Si", "Si", "Si", "Co", "Co", "Co", "Co", "Si", "Si", "Si", "Si", "Co", "Co", "Co", "Co", "Co", "Co", "Co", "Co", "Co", "Co", "Co", "Co", "Si", "Si", "Si", "Si", "Si", "Si", "Si", "Si", "Si", "Si", "Si", "Si", "Co", "Co", "Co", "Co", "Si", "Si", "Si", "Si", "Co", "Co", "Co", "Co", "Co", "Co", "Co", "Co", "Co", "Co", "Co", "Co", "Si", "Si", "Si", "Si", "Si", "Si", "Si", "Si", "In", "In", "In", "In", "In", "In", "In", "In", "In", "In", "In", "In", "In", "In", "In", "In", "In", "In", "In", "In", "In", "In", "In", "In", "In", "In", "In", "In", "In", "In", "In", "In", "In", "In", "In", "In", "In", "In", "In", "In", "In", "In", "In", "In"], "positions_angstrom": [[-2.959, 2.656, 5.5], [-9.147, 2.656, 5.5], [-2.959, 7.032, 5.5], [-9.147, 7.032, 5.5], [-2.418, 0.489, 6.094], [-8.607, 0.489, 6.094], [-2.418, 4.865, 6.094], [-8.607, 4.865, 6.094], [-0.535, 1.741, 6.042], [-6.723, 1.741, 6.042], [-0.535, 6.117, 6.042], [-6.723, 6.117, 6.042], [-0.067, 3.885, 6.728], [-6.255, 3.885, 6.728], [-0.067, 8.261, 6.728], [-6.255, 8.261, 6.728], [-4.607, 1.748, 6.892], [-10.795, 1.748, 6.892], [-4.607, 6.123, 6.892], [-10.795, 6.123, 6.892], [-2.205, 2.664, 7.656], [-8.393, 2.664, 7.656], [-2.205, 7.04, 7.656], [-8.393, 7.04, 7.656], [-4.101, 3.984, 7.426], [-10.289, 3.984, 7.426], [-4.101, 8.36, 7.426], [-10.289, 8.36, 7.426], [-1.541, 0.422, 8.167], [-7.729, 0.422, 8.167], [-1.541, 4.798, 8.167], [-7.729, 4.798, 8.167], [-12.348, 2.6, 8.536], [-6.16, 2.6, 8.536], [-12.348, 6.976, 8.536], [-6.16, 6.976, 8.536], [-5.522, 0.472, 9.136], [-11.71, 0.472, 9.136], [-5.522, 4.848, 9.136], [-11.71, 4.848, 9.136], [-3.682, 1.784, 9.112], [-9.87, 1.784, 9.112], [-3.682, 6.16, 9.112], [-9.87, 6.16, 9.112], [-3.094, 3.92, 9.768], [-9.282, 3.92, 9.768], [-3.094, 8.296, 9.768], [-9.282, 8.296, 9.768], [-1.536, 1.734, 10.043], [-7.725, 1.732, 10.039], [-1.54, 6.114, 10.047], [-7.723, 6.112, 10.038], [-5.301, 2.662, 10.665], [-11.486, 2.654, 10.666], [-5.298, 7.035, 10.677], [-11.489, 7.036, 10.666], [-0.961, 3.975, 10.674], [-7.151, 3.97, 10.667], [-0.968, 8.349, 10.683], [-7.153, 8.347, 10.681], [-4.66, 0.408, 11.257], [-10.852, 0.422, 11.24], [-4.65, 4.8, 11.254], [-10.848, 4.792, 11.24], [-3.097, 2.598, 11.614], [-9.277, 2.6, 11.627], [-3.096, 6.99, 11.657], [-9.278, 6.967, 11.608], [-2.452, 0.463, 12.191], [-8.634, 0.468, 12.187], [-2.433, 4.855, 12.179], [-8.623, 4.837, 12.173], [-0.549, 1.795, 12.312], [-6.743, 1.78, 12.286], [-0.552, 6.18, 12.331], [-6.735, 6.164, 12.285], [-0.007, 3.932, 12.878], [-6.192, 3.924, 12.884], [-0.035, 8.319, 12.887], [-6.229, 8.306, 12.922], [-4.607, 1.698, 13.079], [-10.784, 1.694, 13.09], [-4.606, 6.084, 13.124], [-10.779, 6.078, 13.067], [-2.204, 2.689, 13.706], [-8.385, 2.687, 13.759], [-2.212, 7.058, 13.82], [-8.42, 7.028, 13.745], [-4.065, 3.944, 13.693], [-10.288, 3.928, 13.692], [-4.1, 8.349, 13.796], [-10.28, 8.303, 13.635], [-1.623, 0.498, 14.303], [-7.877, 0.47, 14.337], [-1.53, 4.82, 14.283], [-7.75, 4.838, 14.272], [-9.042, 12.047, 16.319], [-6.02, 11.194, 15.246], [-2.638, 11.248, 16.23], [-11.432, 9.864, 15.708], [-8.424, 8.727, 17.112], [-4.479, 8.893, 16.831], [-0.675, 7.199, 16.048], [-10.094, 6.354, 15.748], [-6.365, 15.724, 15.394], [-3.695, 14.64, 15.794], [0.259, 12.814, 16.202], [-6.169, 12.91, 17.67], [-3.359, 12.159, 18.964], [-0.023, 11.573, 18.982], [-9.044, 11.043, 19.081], [-5.94, 10.122, 19.09], [-1.968, 9.034, 18.785], [-11.142, 8.608, 18.798], [-6.912, 6.794, 18.902], [-3.843, 6.428, 18.801], [-0.747, 14.657, 18.88], [-9.859, 14.284, 18.768], [-8.3, 14.616, 21.551], [-4.925, 13.821, 21.551], [-1.55, 13.025, 21.551], [-10.551, 12.23, 21.551], [-7.175, 11.434, 21.551], [-3.8, 10.639, 21.551], [-0.425, 9.843, 21.551], [-9.426, 9.047, 21.551], [-6.05, 8.252, 21.551], [-2.675, 7.456, 21.551], [-11.676, 15.412, 21.551], [-8.53, 12.631, 24.25], [-5.154, 11.836, 24.25], [-1.779, 11.04, 24.25], [-10.78, 10.245, 24.25], [-7.405, 9.449, 24.25], [-4.029, 8.653, 24.25], [-0.654, 7.858, 24.25], [-9.655, 7.062, 24.25], [-6.28, 15.018, 24.25], [-2.904, 14.222, 24.25], [-11.905, 13.427, 24.25]]}, "work_of_adhesion_is_capped": "The calculated work to part is larger than the metal's own work of cohesion, so the work of adhesion is the latter. The work to part is the interface's, and a margin of under about 0.1 J/m² doesn't settle which would break first.", "notes_on_the_results": {"warnings": ["The first layer's atoms have moved sideways against one another by 0.6 Å in rms, so that layer has turned or rearranged under the rest of the film, and the results are for that structure. In PET-MAD this placing takes 1.26 J/m² to part, against a median of 1.24 for all 16."]}, "run_times": ["search of a film's placings with PET-MAD (140 atoms): 213 s on 16 vCPUs (AMD EPYC).", "r²SCAN+rVV10 relaxation of a slab, 6 runs (44 to 140 atoms): 34 to 1,593 s each on 16 vCPUs (AMD EPYC, Intel Xeon)."]}